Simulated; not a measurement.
{"formula": "SrAuAl6", "space_group": "P4/mmm", "property": "Bader charges", "method": {"name": "r²SCAN, with Bader's analysis of the density", "program": "our DFT code", "known_error": "In our tests on over 100 crystals, our DFT code's and VASP's mean charges of an element differed by 0.01 e in the median, and by about 0.3 e at most, in perchlorates, where our DFT code's match a calculation with all the electrons."}, "notes": ["Sites are numbered by element in the order of the structure's list, and are given only where an element's atoms differ by 0.05 e or more.", "A Bader charge is not an oxidation state: in a salt it's usually smaller, and in an alloy it also counts how the atoms share the space.", "Our own script averages the atoms' charges, and gives any maximum of the density on a bond between two like atoms of a non-metal or metalloid to those atoms.", "Electrons between the atoms, as in an electride, count as an atom's unless the density has a maximum there.", "The values leave out spin–orbit coupling."], "values": {"mean_charges_e": {"Sr": 1.31, "Au": -3.61, "Al": 0.38}, "charges_of_unlike_sites_e": {"Al1": -0.72, "Al2": 0.94}, "mean_basin_volumes_Å3": {"Sr": 19.4, "Au": 38.1, "Al": 17.6}}, "structure": {"cell": {"a": 4.348, "c": 8.641}, "sites": [["Sr", "1a", 0, 0, 0], ["Au", "1b", 0, 0, 0.5], ["Al", "2h", 0.5, 0.5, 0.1512], ["Al", "4i", 0, 0.5, 0.3302]], "relaxed_in": "r²SCAN", "starting_structure": "a calculated one from the Open Quantum Materials Database"}, "ground_state": {"method": "r²SCAN", "program": "our DFT code", "energy_above_hull_meV_per_atom": 5, "magnetic_order": "none"}, "run_times": {"this_property": ["Our DFT code, r²SCAN single point with Bader charges (8 atoms, 512 k-points): 13 s on 4 vCPUs (AMD EPYC)."]}}